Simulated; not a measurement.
{"formula": "BaAg2PbF8", "space_group": "I-4", "property": "band gap", "method": {"name": "HSE06, without phonons or spin–orbit coupling, but for the values that name the coupling", "program": "dft", "known_error": "In our tests on 80 compounds of Cu or Ag, HSE06 missed the measured gap by 0.35 eV on average, and was usually too narrow."}, "notes": ["The change that spin–orbit coupling makes to the gap is from HSE06 made self-consistent with it.", "In our tests on five halides of Tl or Pb, HSE06's gap with the coupling was 0.4 to 1.0 eV narrower than the measured one."], "structure": {"cell": {"a": 5.903, "c": 11.258}, "sites": [["Ag", "2a", 0, 0, 0], ["Ag", "2c", 0, 0.5, 0.25], ["Ba", "2b", 0, 0, 0.5], ["Pb", "2d", 0, 0.5, 0.75], ["F", "8g", 0.142, 0.3159, 0.9033], ["F", "8g", 0.2047, 0.2203, 0.6808]], "relaxed_in": "r²SCAN", "starting_structure": "a calculated one from the Alexandria database"}, "values": {"band_gap_eV": 1.99, "gap_type": "direct", "valence_top_at": "Γ", "conduction_bottom_at": "Γ", "least_direct_gap_eV": 1.99, "band_gap_with_spin_orbit_eV": 1.95, "least_direct_gap_with_spin_orbit_eV": 1.95}, "ground_state": {"method": "r²SCAN", "program": "dft", "energy_above_hull_meV_per_atom": 55, "band_gap_eV": 0.77, "band_gap_with_spin_orbit_eV": 0.73, "magnetic_order": "none"}, "notes_on_the_results": {"notes": ["The coupling changes the ground state's gap by at most a third, and on average narrows its direct gaps by under a third of the least one, so the bands are taken not to be inverted by it."]}, "run_times": {"this_property": ["HSE06 single point with band energies (12 atoms, 75 k-points, bands at 5 k-points): 74 s on 16 vCPUs (Intel Xeon).", "HSE06+SOC single point with band energies (12 atoms, 75 k-points, bands at 1 k-point): 88 s on 32 vCPUs (Intel Xeon).", "Together these used 67 vCPU-minutes."]}}